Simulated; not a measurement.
{"formula": "Ba3SrCa2W2O12", "space_group": "P1", "property": "Seebeck coefficient against doping and temperature", "of": {"carriers": "electrons"}, "method": {"name": "Boltzmann equation at a constant relaxation time, on HSE06's bands with spin–orbit coupling, as our own script fitted them to its levels and r²SCAN's", "program": "The DFT code and BoltzTraP2 26.3.1", "known_error": "In our only tests with gaps over 1 eV in r²SCAN, on three oxides and TiCoSb, whose gaps reach 2.2 eV, it fell short of all 14 measured coefficients, typically by a third. Our checks add no k-points between the lines that a note describes, so a value can occasionally be off by several times what they show, above all where many bands cross near an edge, as in a supercell."}, "notes": ["Each mass is that of one parabolic band with as many electrons and the same conductivity or Seebeck coefficient.", "The values without an axis are for grains of all orientations side by side. In so low a symmetry the axes are the conductivity's principal ones, which are found anew at each doping and temperature.", "While one sign of carrier conducts, the coefficient depends on how the relaxation time changes with energy, and not on its length. The second set of values has scattering in proportion to the density of states, which in doped crystals missed measurements by more, nearly always falling short, and sometimes had the wrong sign.", "The highest power factor is sought among the dopings of 10¹⁷ to 10²¹ per cm³ that give the coefficient the carriers' own sign, and leave the Fermi level within 0.5 eV of the gap.", "Doping only moves the Fermi level in the static crystal's bands, which is crude at 10²¹ per cm³. Phonon drag and polarons are left out, and whether the crystal can be so doped or so heated isn't calculated.", "The remaining notes are on the crystal's structure and ground state.", "In a wide-gap oxide of Ti, V, Nb, Ta, Mo or W, the gap in r²SCAN is typically 0 to 15% below the measured edge of absorption, by our tests."], "values": {"net_doping_per_cm3": [1e+18, 1e+19, 1e+20, 1e+21], "seebeck_coefficient_microvolt_per_K": {"300 K": [-590, -394, -210, -74], "600 K": [-693, -495, -300, -124], "900 K": [-741, -543, -345, -156]}, "seebeck_coefficient_with_scattering_by_density_of_states_microvolt_per_K": {"300 K": [-501, -306, -139, -32], "600 K": [-615, -418, -227, -67], "900 K": [-674, -476, -280, -100]}, "seebeck_coefficient_by_axis_microvolt_per_K": {"best conducting": {"300 K": [-579, -383, -201, -72], "600 K": [-685, -487, -293, -121], "900 K": [-736, -538, -341, -154]}, "second": {"300 K": [-582, -386, -207, -74], "600 K": [-690, -492, -298, -122], "900 K": [-738, -540, -343, -154]}, "third": {"300 K": [-623, -425, -231, -78], "600 K": [-707, -509, -312, -129], "900 K": [-750, -552, -354, -161]}}, "conductivity_over_relaxation_time_1e18_per_ohm_m_s": {"300 K": [0.029, 0.29, 2.9, 26], "600 K": [0.026, 0.26, 2.6, 23], "900 K": [0.022, 0.22, 2.2, 19]}, "conductivity_over_relaxation_time_by_axis_1e18_per_ohm_m_s": {"best conducting": {"300 K": [0.037, 0.37, 3.5, 29], "600 K": [0.031, 0.31, 3.0, 25], "900 K": [0.025, 0.25, 2.5, 21]}, "second": {"300 K": [0.031, 0.31, 3.0, 26], "600 K": [0.027, 0.26, 2.6, 23], "900 K": [0.022, 0.22, 2.2, 19]}, "third": {"300 K": [0.02, 0.2, 2.2, 23], "600 K": [0.021, 0.21, 2.1, 20], "900 K": [0.019, 0.19, 1.9, 17]}}, "fermi_level_above_the_conduction_band_bottom_eV": {"300 K": [-0.1, -0.04, 0.03, 0.16], "600 K": [-0.28, -0.16, -0.03, 0.13], "900 K": [-0.48, -0.3, -0.12, 0.09]}, "conductivity_mass_in_electron_masses": {"300 K": [0.96, 0.96, 0.98, 1.1], "600 K": [1.1, 1.1, 1.1, 1.2], "900 K": [1.3, 1.3, 1.3, 1.5]}, "seebeck_mass_in_electron_masses": {"300 K": [2.1, 2.1, 2.3, 2.6], "600 K": [2.3, 2.3, 2.4, 2.3], "900 K": [2.3, 2.3, 2.3, 2.2]}, "highest_power_factor_over_relaxation_time_1e10_W_per_m_K2_s": {"300 K": 16, "600 K": 37, "900 K": 47}, "doping_at_that_power_factor_per_cm3": {"300 K": 4e+20, "600 K": 6e+20, "900 K": 8e+20}, "seebeck_coefficient_at_that_power_factor_microvolt_per_K": {"300 K": -122, "600 K": -159, "900 K": -177}, "gap_of_these_bands_eV": 4.41}, "structure": {"cell": {"a": 5.899, "b": 5.933, "c": 10.186, "alpha": 73.31, "beta": 73.38, "gamma": 60.28}, "sites": [["Ba", "1a", 0, 0, 0], ["Ba", "1a", 0.2483, 0.2528, 0.2497], ["Ba", "1a", 0.5037, 0.498, 0.4997], ["Sr", "1a", 0.7371, 0.7574, 0.7556], ["Ca", "1a", 0.3742, 0.3765, 0.8724], ["Ca", "1a", 0.8753, 0.8751, 0.3777], ["W", "1a", 0.1252, 0.1252, 0.6278], ["W", "1a", 0.6261, 0.6258, 0.123], ["O", "1a", -0.0036, 0.455, 0.501], ["O", "1a", 0.0731, 0.9653, 0.5067], ["O", "1a", 0.1542, 0.3104, 0.745], ["O", "1a", 0.2762, 0.7945, 0.7516], ["O", "1a", 0.2724, 0.7233, 0.2272], ["O", "1a", 0.4852, 0.0343, 0.5312], ["O", "1a", 0.5022, 0.956, -0.0042], ["O", "1a", 0.5616, 0.4726, 1.0036], ["O", "1a", 0.6925, 0.7811, 0.2413], ["O", "1a", 0.7498, 0.2914, 0.2473], ["O", "1a", 0.7749, 0.1886, 0.7291], ["O", "1a", 0.9816, 0.5292, 0.0221]], "relaxed_in": "r²SCAN", "starting_structure": "a calculated one from the Materials Project"}, "ground_state": {"method": "r²SCAN", "program": "dft", "energy_above_hull_meV_per_atom": 8, "magnetic_order": "none"}, "notes_on_the_results": {"notes": ["The bands are r²SCAN's, corrected by a fit to HSE06's own levels at 40 k-points. Near the edges the fit misses a point that is left out of it by about 2 meV, on average.", "The bands have a gap of 4.41 eV, against a gap of 3.39 eV in r²SCAN with spin–orbit coupling.", "Within 0.3 eV of their bottom, the conduction bands have minima at the zone-boundary point k = (0.5, 0.5, 0) (one valley), at the zone-boundary point k = (0.5, 0, 0.5) (one valley, 0.02 eV higher), at the zone-boundary point k = (0, 0.5, 0.5) (one valley, 0.04 eV higher) and at Γ (one valley, 0.26 eV higher). Here k is in the reciprocal axes of the conventional cell. Valleys with a barrier of under 15 meV between them count as one. Where two bands cross, the interpolation can make the crossing look like a valley.", "The sums count the calculated bands' states within 1.2 eV of the band edges, with BoltzTraP2's limit on the Fermi function's argument (fd._FD_XMAX) set to 60. For the second set, our script finds the mean squared velocity at each energy in bins of 0.005 meV, on up to eight randomly shifted k-meshes.", "BoltzTraP2 interpolated the bands from 1,876 k-points that symmetry leaves distinct, and misses further points near the edges by about 1 meV. The crystal's lattice planes lie up to 9.6 Å apart, so each k-point near a band edge was put on a line of 16 across the zone, at right angles to those planes. As a check, the sums were repeated with lines of half as many, and with a Fourier series that is smoother from one line to the next, each time with other random shifts. That changes the given tables of Seebeck coefficients and conductivities by 2% or less, with a coefficient's size taken as at least 86 μV/K and at most 500."]}, "run_times": {"this_property": ["r²SCAN+SOC single point with band energies, 5 runs (20 atoms, 32 k-points): from 51 s to 3.1 min (both of those: bands at 78 k-points) on 16 vCPUs, summing to 8.2 min.", "Gaussian-process model of a hybrid's correction to the bands, 3 runs: 4 to 5 s each on 4 vCPUs (AMD EPYC), summing to 13 s.", "HSE06+SOC single point with band energies, 3 runs (20 atoms, 18 k-points, light settings): from 2.1 min (bands at 12 k-points) to 3.4 min (bands at 9 k-points) on 32 vCPUs (Intel Xeon), summing to 8.6 min.", "r²SCAN+SOC single point with band energies, 17 runs (20 atoms, 32 k-points): from 2.4 min to 5.6 min (both of those: bands at 94 k-points) on 16 vCPUs (Intel Xeon), summing to 67 min.", "BoltzTraP2, band interpolation and Boltzmann transport, 3 runs (20 atoms, 44 bands): from 86 s (940 irreducible k-points) to 2.3 min (1,876 irreducible k-points) on 4 vCPUs (AMD EPYC), summing to 5.6 min.", "BoltzTraP2, band interpolation and search for valleys (20 atoms, 44 bands, 292 irreducible k-points): 4 s on 4 vCPUs (AMD EPYC).", "Together these used 25 vCPU-hours."]}}